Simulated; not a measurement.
{"title": "SiH₂Cl₂(g) → SiH₂Cl* + Cl*, at the two atoms of one dimer (bare Ge and bare B) on otherwise H-covered Ge(001)-2×1", "sort": "dissociative adsorption", "process": "epitaxy on Ge from the vapour, or its doping, pretreatment or contamination", "equation": "SiH₂Cl₂(g) → SiH₂Cl* + Cl*", "surface": "H-covered Ge(001)-2×1: rows of dimers, eight to a cell. Each dangling bond bears H, except at the reacting site. The site is the two atoms of one dimer (Ge and B), which are bare. What it costs to uncover a site isn't counted. In the equation, * marks a group on the surface.", "molecules": ["dichlorosilane"], "series": [{"series": "dissociative adsorption, as the site's atoms change (reaction: SiH₂Cl₂(g) → SiH₂Cl* + Cl*; crystal: Ge; face: (001)-2×1; cover of the other sites: H; site: the two atoms of one dimer)", "what_changes": "the site's atoms", "here": "at the two atoms of one dimer (bare Ge and bare B)"}, {"series": "dissociative adsorption, as the reaction changes (crystal: Ge; face: (001)-2×1; cover of the other sites: H; at the two atoms of one dimer (bare Ge and bare B))", "what_changes": "the reaction", "here": "SiH₂Cl₂(g) → SiH₂Cl* + Cl*"}], "method": {"slab": "The slab has 7 atomic layers, and was built at the bulk's r²SCAN+rVV10 lattice constants. Its lowest two layers are held, as is the underside's ending of H. The top's reconstruction and cover were chosen, and weren't tested against others. For this record DFT relaxed all but the 64 held atoms of the slab's 158 (BGe₁₁₁H₄₆), in a periodic cell of 16.00 by 16.00 Å at 90° (2.56 nm²) that is 27.5 Å high.", "dft": "Plane-wave PAW DFT in our DFT code, with a cutoff of 510 eV (around which the plane waves fade out), the single k-point (0.25, 0.25), Gaussian smearing of 0.02 eV and a dipole correction. Each gas is one molecule in a box, at the same cutoff. Structures were converged on r²SCAN+rVV10's own forces, to 0.03 eV/Å unless a doubt says otherwise, by our optimiser, in which a learned potential only chooses the next point. Each energy is then a single point with a search for lower electronic states, magnetic ones included. The values in HSE06-D3(BJ), rev-vdW-DF2 and RPBE are such single points on r²SCAN+rVV10's structures, and not those methods' own minima or saddles. RPBE has no dispersion term, so can put a state that dispersion binds, as it does a large adsorbed molecule, far too high.", "search": "Paths were searched with the potential PET-MAD (PET-MAD-S 1.6, learned from r²SCAN without spin), with D3(BJ) added. From 2 choices of reacting atoms it relaxed 99 poses with the bonds half made, tried to climb from 10 of them to saddles, and drove the bonds from 10 other starts, and found 5 paths, repeats included. The choices were of these sorts: SiH₂Cl goes to the Ge atom and Cl to the B atom; SiH₂Cl goes to the B atom and Cl to the Ge atom. One of the lowest paths was then tried in DFT. Each saddle has a negative curvature in DFT, and was followed down on both sides. A lower path, or another reaction altogether, may exist. Any barrier between the gas and the path's start wasn't searched for in DFT.", "clusters": "A value “on a cluster” is the slab's in HSE06-D3(BJ), plus the named method's less HSE06-D3(BJ)'s on H14BCl2Ge8Si, which is cut from each structure around the reacting atoms, with H on its 12 cut bonds. A gas is its own cluster. Those runs are our DFT code's, all-electron and scalar-relativistic, with the functionals in x2c-TZVPPall with added diffuse functions, and with no counterpoise correction. Whatever the cluster leaves out, such as most of a molecule's binding by dispersion, stays the hybrid's. As a test of the cut, the change from r²SCAN+rVV10 to HSE06-D3(BJ) in the barrier differs by 0.05 eV between cluster and slab, or 10% of that value.", "zero_point_terms": "They are harmonic, from the vibrations of 11 atoms at and around the reacting bonds, with all the others held. Each is for r²SCAN+rVV10's own states, and needn't suit a method whose value is between others.", "warnings": "The optimiser's points go through the program's interface for dynamics, which can warn of a trajectory's energy whenever the search jumps to an unrelated structure. A real change of electronic state at a given structure shows against its single point, and is then listed as a doubt."}, "known_errors": ["This sort of step missed our check against measurements. Against 3 measured activation energies of hydrides' and HCl's sticking on Si(001) and Ge(001), with zero-point terms added and the lowest of our mechanisms for each, r²SCAN+rVV10 was off by 0.33 eV on average (98% of their mean size), and too low in each. On the same structures the error was 0.26 eV (77%) in HSE06-D3(BJ), 0.21 eV (62%) in rev-vdW-DF2, 0.19 eV (57%) in RPBE. An apparent activation energy of sticking is only a rough measure of the saddle's energy from the gas.", "In 94 random steps of this kind, a second search with two to four times the tries found a path more than 0.1 eV lower, or one with no barrier, in 6, where barriers averaged 1.0 eV. Six slower ones hadn't ended, and neither search can find a mechanism that wasn't among its routes.", "On our structures, mostly of non-metals, VASP's single points repeated 133 of r²SCAN+rVV10's barriers to 0.008 eV on average (1% of their mean size), and 159 reaction energies to 0.012 eV (1%). A finer k-mesh moved such values by under 0.01 eV on average (under 1%), and by 0.17 eV at most.", "Energies are electronic ones, extrapolated to no smearing, with no zero-point, thermal or entropy terms and no spin–orbit coupling. They hold for this slab and coverage, and the slab's size wasn't varied for this case."], "doubts": ["Some of these results are doubtful; see the notes after them."], "reacting_bonds": {"site_and_mechanism": "SiH₂Cl goes to the Ge atom and Cl to the B atom", "bonds_to_form": ["Si159–Ge11", "Cl160–B12"], "bonds_to_break": ["Si159–Cl160"]}, "outcome": "One saddle was found on the path.", "values": [{"quantity": "barrier", "definition": "The energy of the saddle less that of the adsorbed complex. The path itself starts 0.08 eV above the latter, and no barrier between those two was calculated.", "eV": {"r²SCAN+rVV10": 0.46, "HSE06-D3(BJ)": 0.46, "rev-vdW-DF2": 0.38, "RPBE": 0.29, "ωB97M-V on a cluster": 0.65}, "agreement": "The slab's 3 methods with dispersion span 0.08 eV, or 17% of r²SCAN+rVV10's value.", "zero_point_term_to_add_eV": {"r²SCAN+rVV10": -0.03}}, {"quantity": "saddle's energy from the gas", "definition": "The energy of the saddle less that of the reactants apart. It's negative where the saddle lies below the gas's level.", "eV": {"r²SCAN+rVV10": 0.09, "HSE06-D3(BJ)": -0.08, "rev-vdW-DF2": 0.04, "RPBE": 0.65, "ωB97M-V on a cluster": 0.15}, "agreement": "The slab's 3 methods with dispersion disagree on the sign, and span 0.17 eV. RPBE, without dispersion, has the same sign as r²SCAN+rVV10.", "zero_point_term_to_add_eV": {"r²SCAN+rVV10": -0.02}}, {"quantity": "reverse barrier", "definition": "The energy of the saddle less that of the path's end.", "eV": {"r²SCAN+rVV10": 1.27, "HSE06-D3(BJ)": 1.21, "rev-vdW-DF2": 1.33, "RPBE": 1.31, "ωB97M-V on a cluster": null}, "agreement": "The slab's 3 methods with dispersion span 0.12 eV, or 9% of r²SCAN+rVV10's value.", "zero_point_term_to_add_eV": {"r²SCAN+rVV10": -0.02}}, {"quantity": "largest rise", "definition": "Each method's own largest rise from one state to a later one, between the reactants and the products, among the states that it calculated. In r²SCAN+rVV10 it's from the adsorbed complex to the saddle.", "eV": {"r²SCAN+rVV10": 0.46, "HSE06-D3(BJ)": 0.46, "rev-vdW-DF2": 0.38, "RPBE": 0.65, "ωB97M-V on a cluster": 0.65}, "agreement": "The slab's 3 methods with dispersion span 0.08 eV, or 17% of r²SCAN+rVV10's value.", "zero_point_term_to_add_eV": {"r²SCAN+rVV10": -0.03}}, {"quantity": "adsorption energy", "definition": "The energy of the adsorbed complex less that of the reactants apart. It's negative where the gas binds, before it reacts. Only places near the reacting sites were searched.", "eV": {"r²SCAN+rVV10": -0.38, "HSE06-D3(BJ)": -0.54, "rev-vdW-DF2": -0.34, "RPBE": 0.36, "ωB97M-V on a cluster": -0.5}, "agreement": "The slab's 3 methods with dispersion agree on the sign, and span 0.20 eV, or 53% of r²SCAN+rVV10's value. RPBE, without dispersion, has the opposite sign to r²SCAN+rVV10.", "zero_point_term_to_add_eV": {"r²SCAN+rVV10": 0.01}}, {"quantity": "reaction energy", "definition": "The energy of the path's end less that of the reactants apart. It's negative where the step releases energy. The product is the minimum in which this path ends, and may not be the lowest.", "eV": {"r²SCAN+rVV10": -1.19, "HSE06-D3(BJ)": -1.29, "rev-vdW-DF2": -1.29, "RPBE": -0.67, "ωB97M-V on a cluster": null}, "agreement": "The slab's 3 methods with dispersion agree on the sign, and span 0.10 eV, or 8% of r²SCAN+rVV10's value. RPBE, without dispersion, has the same sign as r²SCAN+rVV10.", "zero_point_term_to_add_eV": {"r²SCAN+rVV10": 0.0}}, {"quantity": "reaction energy to the lowest product found", "definition": "The same equation's energy, to the lowest product of a separate search over sites and conformers, which a learned potential proposed and DFT relaxed. No path to that product was calculated. This case's series take this value. Its route or site, before it relaxed: SiH₂Cl goes to the B atom and Cl to the Ge atom. In it Ge11 is bonded to B12, Cl160, Ge27 and Ge23; B12 is bonded to Si159, Ge28, Ge24 and Ge11; Si159 is bonded to H163, H162, B12 and Cl161; Cl160 is bonded to Ge11.", "eV": {"r²SCAN+rVV10": -1.46, "HSE06-D3(BJ)": -1.59, "rev-vdW-DF2": -1.5, "RPBE": -0.72}, "agreement": "The slab's 3 methods with dispersion agree on the sign, and span 0.13 eV, or 9% of r²SCAN+rVV10's value. RPBE, without dispersion, has the same sign as r²SCAN+rVV10."}], "rate_constants": {"about": "log₁₀ of rates in s⁻¹ over one saddle at one site, by harmonic transition-state theory. Each takes its method's energies, and r²SCAN+rVV10's quantum vibrations of the atoms that the zero-point terms cover, with those under 50 cm⁻¹ raised to that. The spread is that of the methods with dispersion. It isn't the whole error, since tunnelling, other paths, anharmonic motion and the other atoms' entropy are left out. None is given where a barrier is too low for the theory, or from a molecule that the method binds by under 3kT. They haven't been checked against measurements, and aren't rates of growth or etching.", "tables": [{"of": "From the gas over the saddle. It's for a free site and an ideal gas at 1 Torr, and holds while adsorbed molecules mostly desorb again. None is given where they would mostly fill the site.", "rates": [{"celsius": 300, "log10_per_second": {"r²SCAN+rVV10": 0.0, "HSE06-D3(BJ)": 1.5, "rev-vdW-DF2": 0.4, "RPBE": -5.0, "ωB97M-V on a cluster": -0.5}, "spread_in_decades": 2.0}, {"celsius": 400, "log10_per_second": {"r²SCAN+rVV10": 0.2, "HSE06-D3(BJ)": 1.5, "rev-vdW-DF2": 0.5, "RPBE": -4.0, "ωB97M-V on a cluster": -0.3}, "spread_in_decades": 1.8}, {"celsius": 500, "log10_per_second": {"r²SCAN+rVV10": 0.4, "HSE06-D3(BJ)": 1.5, "rev-vdW-DF2": 0.7, "RPBE": -3.3, "ωB97M-V on a cluster": 0.0}, "spread_in_decades": 1.5}]}, {"of": "From the adsorbed complex over the saddle. The molecule can desorb instead, so this doesn't rank gases by how readily they react.", "rates": [{"celsius": 300, "log10_per_second": {"r²SCAN+rVV10": 7.8, "HSE06-D3(BJ)": 7.9, "rev-vdW-DF2": 8.5, "RPBE": null, "ωB97M-V on a cluster": 6.2}, "spread_in_decades": 2.3}, {"celsius": 400, "log10_per_second": {"r²SCAN+rVV10": 8.4, "HSE06-D3(BJ)": 8.4, "rev-vdW-DF2": 9.0, "RPBE": null, "ωB97M-V on a cluster": 7.0}, "spread_in_decades": 2.0}, {"celsius": 500, "log10_per_second": {"r²SCAN+rVV10": 8.8, "HSE06-D3(BJ)": 8.9, "rev-vdW-DF2": 9.3, "RPBE": null, "ωB97M-V on a cluster": 7.6}, "spread_in_decades": 1.7}]}, {"of": "Backwards from the path's end over the saddle.", "rates": [{"celsius": 300, "log10_per_second": {"r²SCAN+rVV10": 1.2, "HSE06-D3(BJ)": 1.8, "rev-vdW-DF2": 0.7, "RPBE": 0.8}, "spread_in_decades": 1.1}, {"celsius": 400, "log10_per_second": {"r²SCAN+rVV10": 2.8, "HSE06-D3(BJ)": 3.3, "rev-vdW-DF2": 2.4, "RPBE": 2.5}, "spread_in_decades": 0.9}, {"celsius": 500, "log10_per_second": {"r²SCAN+rVV10": 4.0, "HSE06-D3(BJ)": 4.5, "rev-vdW-DF2": 3.7, "RPBE": 3.8}, "spread_in_decades": 0.8}]}]}, "notes": ["HSE06-D3(BJ)'s values, and those on a cluster that build on them, are less sure, since the program warned of the path's end (gap may close).", "In HSE06-D3(BJ) the atoms' moments differ much from r²SCAN+rVV10's in the path's end.", "ωB97M-V on a cluster gave no energy for the path's end. A closed shell or a doublet on the cluster can't stand for the slab's spin."], "states": {"about": "All of these are r²SCAN+rVV10's, unless a key names another method. An atom's number is its place in the cell, and a bonded neighbour is any atom within about 1.3 times the sum of the covalent radii, which at a saddle can be a mere contact. Energies count from the surface before the step, with any arriving gas far away. An imaginary wavenumber is from DFT's curvature along a direction that the optimiser's model gave, so its size is a lower limit. Stiff vibrations are the harmonic ones above 1300 cm⁻¹, of the atoms around the reacting bonds alone. Bader's charges are left out where their basins were doubtful, and on a slab with covalent bonds between like atoms, where their signs can mislead. Löwdin's are on another scale, and are too positive by the electrons that their orbitals miss, as their mean shows. Atoms' moments are Hirshfeld's. A slab's gap and edges are those of the whole thin slab at its k-points, surface states and underside included, so they aren't the material's own. Those points omit Γ, so they can overstate even the slab's gap, and serve only to compare states. Where a molecule has no bound empty level, its LUMO is a state of its box. The dipole is the whole cell's, and is positive where its positive end is on top.", "in_order": [{"state": "the surface before the step", "is": "a minimum", "bonded_neighbours_Å": {"Ge11": "B12 2.07, Ge23 2.45, Ge27 2.45", "B12": "Ge28 2.07, Ge24 2.07, Ge11 2.07"}, "loewdin_charges_e": {"Ge11": 0.18, "B12": -0.38, "mean of all atoms": 0.03}, "moments_muB": {"cell": 1.0, "Ge11": 0.44, "B12": 0.14}, "gap_eV": {"r²SCAN+rVV10": 0.7, "HSE06-D3(BJ)": 0.99}, "band_edges_from_the_vacuum_eV": {"r²SCAN+rVV10": {"highest_filled": -4.89, "lowest_empty": -4.19}, "HSE06-D3(BJ)": {"highest_filled": -5.01, "lowest_empty": -4.02}}, "dipole_e_Å": 0.2}, {"state": "the arriving gas", "is": "a molecule of SiH₂Cl₂", "lengths_Å": {"Si159–Cl160": 2.04}, "stiff_vibrations_per_cm": [2268, 2280], "bonded_neighbours_Å": {"Si159": "H162 1.47, H163 1.47, Cl160 2.04, Cl161 2.04", "Cl160": "Si159 2.04"}, "loewdin_charges_e": {"Si159": 0.97, "Cl160": -0.24, "mean of all atoms": 0.07}, "homo_lumo_gap_eV": {"r²SCAN+rVV10": 7.38, "HSE06-D3(BJ)": 8.03}}, {"state": "the adsorbed complex", "is": "a minimum off the path, the lowest that was found with the gas whole, which may lie at another site", "energy_eV": -0.38, "lengths_Å": {"Si159–Cl160": 2.04, "Cl161–Ge24": 3.8, "Cl160–Ge28": 3.81}, "stiff_vibrations_per_cm": [2242, 2274], "bonded_neighbours_Å": {"Ge24": "B12 2.07, Ge39 2.48, Ge8 2.48, Ge40 2.49", "Ge28": "B12 2.07, Ge43 2.48, Ge16 2.48, Ge44 2.49", "Si159": "H162 1.47, H163 1.48, Cl160 2.04, Cl161 2.04", "Cl160": "Si159 2.04", "Cl161": "Si159 2.04"}, "loewdin_charges_e": {"Ge24": 0.13, "Ge28": 0.13, "Si159": 0.95, "Cl160": -0.22, "Cl161": -0.22, "mean of all atoms": 0.03}, "moments_muB": {"cell": 1.0, "Ge11": 0.44, "B12": 0.12}, "gap_eV": {"r²SCAN+rVV10": 0.69, "HSE06-D3(BJ)": 0.98}, "dipole_e_Å": 0.36}, {"state": "the path's start", "is": "a minimum", "energy_eV": -0.3, "lengths_Å": {"Si159–Ge11": 3.97, "Cl160–B12": 3.47, "Si159–Cl160": 2.05}}, {"state": "the saddle", "is": "a saddle", "energy_eV": 0.09, "lengths_Å": {"Si159–Ge11": 2.74, "Cl160–B12": 1.95, "Si159–Cl160": 2.35}, "angles_deg": {"Cl160–Si159–Ge11": 75, "Si159–Cl160–B12": 101}, "imaginary_wavenumber_per_cm": 80, "stiff_vibrations_per_cm": [2139, 2247], "bonded_neighbours_Å": {"Ge11": "B12 2.16, Ge27 2.45, Ge23 2.45, Si159 2.74", "B12": "Cl160 1.95, Ge28 2.12, Ge24 2.12, Ge11 2.16", "Si159": "H163 1.48, H162 1.49, Cl161 2.07, Cl160 2.35, Ge11 2.74", "Cl160": "B12 1.95, Si159 2.35"}, "loewdin_charges_e": {"Ge11": 0.14, "B12": -0.43, "Si159": 0.76, "Cl160": 0.04, "mean of all atoms": 0.03}, "moments_muB": {"cell": 1.0, "Ge11": 0.23, "Si159": 0.21}, "gap_eV": {"r²SCAN+rVV10": 0.42, "HSE06-D3(BJ)": 0.7}, "dipole_e_Å": 0.06}, {"state": "the path's end", "is": "a minimum", "energy_eV": -1.19, "lengths_Å": {"Si159–Ge11": 2.37, "Cl160–B12": 1.84, "Si159–Cl160": 3.76}, "stiff_vibrations_per_cm": [2190, 2213], "bonded_neighbours_Å": {"Ge11": "B12 2.20, Si159 2.37, Ge27 2.47, Ge23 2.48", "B12": "Cl160 1.84, Ge24 2.14, Ge28 2.14, Ge11 2.20", "Si159": "H163 1.48, H162 1.49, Cl161 2.07, Ge11 2.37", "Cl160": "B12 1.84"}, "loewdin_charges_e": {"Ge11": 0.08, "B12": -0.37, "Si159": 0.64, "Cl160": -0.1, "mean of all atoms": 0.03}, "gap_eV": {"r²SCAN+rVV10": 0.01, "HSE06-D3(BJ)": 0.12}, "dipole_e_Å": -0.31}]}, "structures": {"about": "Positions in Å of the reacting groups and the atoms that hold them, with the vacuum along +z. The slab is periodic in its plane, so two bonded atoms may be printed a cell apart. The minima and saddles are r²SCAN+rVV10's.", "the path's start": "Ge11 9.07 8.00 15.09; B12 11.11 8.00 14.67; Ge23 8.12 6.00 14.07; Ge24 11.86 6.16 14.10; Ge27 8.11 10.01 14.06; Ge28 11.86 9.84 14.11; Si159 11.28 7.46 18.34; Cl160 13.13 7.66 17.47; Cl161 11.51 6.93 20.30; H162 10.60 8.77 18.28; H163 10.54 6.39 17.65", "the saddle": "Ge11 9.09 8.00 15.06; B12 11.25 8.01 15.02; Ge23 8.11 5.99 14.06; Ge24 11.86 6.19 14.12; Ge27 8.12 10.00 14.05; Ge28 11.86 9.82 14.09; Si159 9.40 7.67 17.76; Cl160 11.57 8.06 16.94; Cl161 10.10 8.09 19.67; H162 8.10 8.40 17.83; H163 9.29 6.20 17.64", "the path's end": "Ge11 9.09 8.00 15.27; B12 11.28 7.99 15.16; Ge23 8.16 6.04 14.06; Ge24 11.81 6.21 14.11; Ge27 8.16 9.96 14.09; Ge28 11.81 9.79 14.12; Si159 8.24 7.85 17.48; Cl160 11.95 7.98 16.88; Cl161 8.73 9.53 18.58; H162 6.75 7.76 17.45; H163 8.77 6.67 18.19"}, "notes_on_the_results": {"doubts": ["The program warned of the lowest product in HSE06-D3(BJ) (gap may close).", "In the path's end the total moment doesn't fit the number of electrons, since levels are partly filled. That is no true spin state of one reacting site.", "In the lowest product the total moment doesn't fit the number of electrons, since levels are partly filled. That is no true spin state of one reacting site."]}, "run_times": ["relaxations with the learned potential PET-MAD and D3(BJ) (158 atoms): 46 s on 8 vCPUs (Intel Xeon).", "search for the step's paths with the learned potential PET-MAD and D3(BJ) (163 atoms): 2,220 s on 16 vCPUs (AMD EPYC).", "r²SCAN+rVV10 relaxation in our DFT code, with the learned potential PET-MAD choosing the steps, 6 runs (158 to 163 atoms): 546 to 2,340 s each on 16 vCPUs (AMD EPYC, Intel Xeon).", "r²SCAN+rVV10 single point in our DFT code, with a search for lower electronic states, 9 runs (158 to 163 atoms): 502 to 2,524 s each on 16 vCPUs (AMD EPYC, Intel Xeon).", "r²SCAN+rVV10 relaxation of a molecule in our DFT code, with the learned potential PET-MAD choosing the steps (5 atoms): 17 s on 8 vCPUs (AMD EPYC).", "r²SCAN+rVV10 single point of a molecule in our DFT code, with a search for lower electronic states (5 atoms): 21 s on 8 vCPUs (AMD EPYC).", "r²SCAN+rVV10 search for saddles and their ends in our DFT code, with the learned potential PET-MAD choosing the steps (163 atoms): 6,560 s on 16 vCPUs (AMD EPYC).", "search for the lowest product with the learned potential PET-MAD and D3(BJ) (163 atoms): 440 s on 16 vCPUs (AMD EPYC).", "rev-vdW-DF2 single point in our DFT code, with a search for lower electronic states, 2 runs (158 to 163 atoms): 456 to 467 s each on 16 vCPUs (AMD EPYC, Intel Xeon).", "RPBE single point in our DFT code, with a search for lower electronic states, 2 runs (158 to 163 atoms): 360 to 368 s each on 16 vCPUs (AMD EPYC, Intel Xeon).", "HSE06-D3(BJ) single point in our DFT code, with a search for lower electronic states, 2 runs (158 to 163 atoms): 43 to 45 s each on one H100.", "rev-vdW-DF2 single point of a molecule in our DFT code, with a search for lower electronic states (5 atoms): 11 s on 8 vCPUs (AMD EPYC).", "RPBE single point of a molecule in our DFT code, with a search for lower electronic states (5 atoms): 7 s on 8 vCPUs (AMD EPYC).", "HSE06-D3(BJ) single point of a molecule in our DFT code, with a search for lower electronic states (5 atoms): 16 s on 8 vCPUs (AMD EPYC).", "rev-vdW-DF2 single points on 3 structures in our DFT code, with a search for lower electronic states (163 atoms): 3,550 s on 16 vCPUs (Intel Xeon).", "RPBE single points on 3 structures in our DFT code, with a search for lower electronic states (163 atoms): 1,031 s on 16 vCPUs (AMD EPYC).", "HSE06-D3(BJ) single points on 3 structures in our DFT code, with a search for lower electronic states (163 atoms): 158 s on one H100.", "r²SCAN+rVV10 force constants by finite differences in our DFT code, 4 runs (158 to 163 atoms): 2,627 to 13,430 s each on 16 vCPUs (AMD EPYC, Intel Xeon).", "r²SCAN+rVV10 force constants by finite differences in our DFT code (5 atoms): 58 s on 8 vCPUs (AMD EPYC).", "single points of a molecule or a capped cluster in HSE06-D3(BJ), ωB97M-V, r²SCAN+rVV10, in a triple-zeta basis, in our DFT code, 2 runs (5 to 21 atoms): 3 to 74 s each on 8 vCPUs (AMD EPYC).", "single points of a molecule or a capped cluster in HSE06-D3(BJ), ωB97M-V, r²SCAN+rVV10, in a triple-zeta basis, in our DFT code, 2 runs (26 atoms): 54 to 69 s each on 16 vCPUs (AMD EPYC, Intel Xeon)."]}